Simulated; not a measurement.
{"formula": "Li2MnI4", "space_group": "I-42m", "property": "one free layer's structure and bands, and the energy to peel it off the crystal", "method": {"name": "r²SCAN+U+rVV10 (U = 1.7 eV on Mn), with HSE06 for the gap that is marked so", "program": "dft", "known_error": "Layers with moments or a Hubbard U are all but untested against measurement, and in our tests of r²SCAN+rVV10 on others its exfoliation energies lay within the wide scatter of measurements for three crystals and 35% under the one measurement for a fourth, the gaps of 11 monolayers were on average a fifth narrower than tunnelling spectra give on a substrate (which itself narrows them), and the ionisation energies of three dichalcogenides were within 0.15 eV of the usual values on a substrate, so that with the narrow gaps their affinities came out 0.4 to 0.6 eV too large, while wide-gap BN's ionisation energy was 1.5 eV too small. Those tests were all without HSE06."}, "notes": ["Energies are for each Å² that the layer has in the crystal.", "The layer's gap and levels depend on the Hubbard U, and on the program: in our tests on three such layers, two programs' gaps differed by 0.03 to 0.5 eV.", "The layer's other figures leave out spin–orbit coupling.", "The free layer keeps the order of spins that it has within the crystal, though the crystal as a whole is antiferromagnetic, and no other was tried.", "The shortest contact between the crystal's layers is I–I.", "The layer was relaxed with about 14 Å of vacuum between its images, keeping its symmetry, and wasn't tested for distortions or unstable vibrations. Its cell is converged to about 0.3% by its stress, with any steps made between relaxations in fixed cells.", "The space group and the ground state are the bulk crystal's, as are the sizes of the errors in the later notes, though their warnings about the method hold for the layer too.", "The remaining notes are on the crystal's structure and ground state.", "In our tests on five chlorides and bromides, the gap in r²SCAN with a U was up to 1.5 eV too narrow.", "With spin–orbit coupling a gap in r²SCAN+U+rVV10 is usually too narrow, so it needn't be nearer the real one than the gap without.", "r²SCAN+U+rVV10 can choose the wrong magnetic order, or give one to a crystal that really has none."], "caution": "Some of these results are doubtful; see the notes after them.", "values": {"exfoliation_energy_meV_per_Å2": 10.2, "exfoliation_energy_meV_per_atom": 69, "layer_band_gap_eV": 3.97, "layer_gap_is_direct": false, "layer_least_direct_gap_within_one_spin_eV": 4.2, "layer_valence_top_at": "Γ", "layer_conduction_bottom_at": "X", "layer_band_gap_hse06_eV": 4.63, "layer_band_gap_with_spin_orbit_eV": 3.69, "layer_ionisation_energy_eV": 6.81, "layer_electron_affinity_eV": 2.85, "layer_magnetic_order": "ferromagnetic", "layer_net_moment_μB_per_formula_unit": 5.0, "layer_thickness_between_outermost_nuclei_Å": 3.01, "layer_strain_when_freed_percent": -4.0, "layer_spacing_in_the_crystal_Å": 5.23, "shortest_contact_between_layers_Å": 4.23}, "structure": {"free_layer": {"layer_group_in_its_standard_setting": "p-42m", "cell": {"a": 6.596, "b": 6.596, "gamma": 90.0}, "columns": ["element", "x", "y", "height_Å", "moment_within_its_sphere_μB"], "atoms": [["Li", 0.0, 0.5, 0.0, 0.0], ["Li", 0.5, 0.0, 0.0, 0.0], ["Mn", 0.0, 0.0, 0.0, 4.5], ["I", 0.2424, 0.2424, -1.506, 0.02], ["I", 0.7576, 0.7576, -1.506, 0.02], ["I", 0.2424, 0.7576, 1.506, 0.02], ["I", 0.7576, 0.2424, 1.506, 0.02]], "relaxed_in": "r²SCAN+U+rVV10 (U = 1.7 eV on Mn)"}, "bulk_crystal": {"cell": {"a": 6.868, "c": 10.464}, "sites": [["Li", "4c", 0, 0.5, 0], ["Mn", "2a", 0, 0, 0], ["I", "8i", 0.2416, 0.2416, 0.132]], "relaxed_in": "r²SCAN+U+rVV10 (U = 1.7 eV on Mn)", "starting_structure": "a calculated one from the Alexandria database"}}, "ground_state": {"method": "r²SCAN+U+rVV10", "program": "dft", "energy_above_hull_meV_per_atom": 53, "magnetic_order": "antiferromagnetic"}, "notes_on_the_results": {"notes": ["The edges of the layer's gap belong to opposite spins.", "Where the edges lie is less sure than the gap, since other valleys may come close.", "In HSE06, by the DFT code, at the same positions and without spin–orbit coupling, the layer's gap is 4.63 eV. The crystal's gap in HSE06 is 4.49 eV.", "In the DFT code's r²SCAN+U+rVV10, the layer's gap is 3.69 eV with spin–orbit coupling and 3.97 eV without. The run with the coupling was started with the spins along the layer's normal.", "The remaining notes are on the crystal's structure and ground state.", "The crystal's relaxation moved far from the starting structure.", "Another structure of this formula, one built by analogy in space group Cmmm, lies 52 meV per atom below the crystal."]}, "run_times": {"this_property": ["r²SCAN+U+rVV10 single point, 3 runs (spin-polarised): from 25 s (7 atoms, 16 k-points, cell with vacuum) to 45 s (14 atoms, 48 k-points) on 4 vCPUs (Intel Xeon), summing to 1.7 min.", "r²SCAN+U+rVV10 single point, 3 runs (14 atoms, 48 k-points, spin-polarised): 12 to 20 s each on 16 vCPUs, summing to 50 s.", "r²SCAN+U+rVV10 relaxation in a fixed cell, 4 runs (7 atoms, 16 k-points, spin-polarised, cell with vacuum, 4 steps): 8 to 19 s each on 16 vCPUs, summing to 52 s.", "r²SCAN+U+rVV10 single point with band energies, 5 runs (7 atoms, spin-polarised, cell with vacuum): from 21 s to 34 s (both of those: 16 k-points, bands at 30 k-points) on 16 vCPUs, summing to 2.1 min.", "r²SCAN+U+rVV10 single point with band energies, 2 runs (7 atoms, 16 k-points, bands at 10 k-points, spin-polarised, cell with vacuum): 21 to 50 s each on 4 vCPUs.", "HSE06 single point with band energies, 2 runs (spin-polarised): 47 s (7 atoms, 8 k-points, bands at 2 k-points, cell with vacuum) and 95 s (14 atoms, 18 k-points, bands at 7 k-points) on 16 vCPUs (Intel Xeon).", "r²SCAN+U+rVV10+SOC single point with band energies, 2 runs (7 atoms, 18 k-points, cell with vacuum): 11 s (with a search for the band edges over many further k-points) and 43 s (bands at 14 k-points) on 16 vCPUs.", "Together these used 2.1 vCPU-hours."]}}